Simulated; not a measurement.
{"material": "amorphous Nb₂O₅", "defect": "C in place of O", "method": "These results are calculated by density functional theory, in the hybrid HSE06 unless a key names another functional. The film is modelled by 6 periodic cells, with no surface, which were chosen from 8 for a low energy and a wide gap. First the learned potential PET-MAD-S 1.6 quenched them from the melt at about 60 K/ps, with springs to keep hot anions from pairing. r²SCAN then aged each by keeping whichever of over 100 local disturbances lowered it, and r²SCAN+rVV10 relaxed it to zero stress. Plain r²SCAN then relaxed its atoms once more. Each site is a random O atom of a cell. The film only relaxes about the defect, and isn't melted or annealed with it, so an impurity that was there during growth may be bonded otherwise. Our plane-wave PAW DFT code relaxed each charge at fixed volume and spin, first in r²SCAN (500 eV) from distorted starts and from the neighbouring charges' structures, and then in HSE06 (450 eV) from the best of those, at Γ. Spin–orbit coupling and zero-point motion are left out. Charged cells have Kumagai and Oba's correction, and vertical levels that of Gake et al., both in our own code, with the film's dielectric constants from perturbation theory in r²SCAN, at Γ in one to three of its cells.", "known_error": "In our tests, mostly on vacancies, H and main-group guests in oxides and nitrides, a site's thermodynamic level in HSE06 moved by 0.05 eV in VASP at the same structures (root mean square), by 0.2 in a cell four times as large, and by 0.2 with 60% more starts, which moved a mean of six sites by 0.1. Most hardly moved, and a few by 1 eV or more. Those starts moved HSE06's vertical levels by 0.4 eV, and formation energies in both HSE06 and r²SCAN by 0.2, apart from two sites in Si₃N₄. Where we compared them, HSE06's gaps of such cells lay from about 1.5 eV under measured ones (SiO₂ and AlN) to about 1 over (Nb₂O₅), so whether a level near an edge is in a real film's gap isn't settled.", "check_against_measurements": "In HSE06, eleven vertical levels in amorphous oxides were 0.9 eV from measured absorption, photoemission and detrapping energies (root mean square), which misses our bar of 0.6, though an absorption also has the attraction that these leave out. The error in a change was 1.2 eV, against 2.1 for predicting none. HSE06's thermodynamic levels in two silicate glasses failed against redox potentials in melts: under 80% of pairs were in order, and changes were worse than predicting none. A melt compensates each charge and these cells don't, and the errors follow the defect's charge, by about 1 eV for each unit.", "warnings": ["Some of these results are doubtful; see the notes after them."], "definitions": "A level is the Fermi level at which two relaxed charges are equal in energy, whatever barrier lies between them. A vertical level keeps the atoms of its first charge, and has no attraction between electron and hole. Each method's edges are its own highest filled and lowest empty levels of the same cell with nothing added. They can be tail states, and they and the film's own traps can lie on the miscoordinated atoms that a fast quench leaves. U is the level at which a charge gains an electron less that at which it loses one. It is given only at sites where every carrier is on or beside the defect, so its mean needn't be the difference of the mean levels. A carrier counts as spread if under about half of it lies in a sphere of 15 atoms' volume. So small a cell can't hold a shallow, hydrogen-like state. A state with no unpaired electron is spin-restricted. Each method has its own state of each charge, which is the lowest that it found, except that one with a spread carrier has to be 0.7 eV lower to count, and one with a carrier trapped elsewhere 0.5 eV. Charges that weren't tried can be lower, as the film itself can trap further carriers. A bond is any contact within 0.45 Å of the covalent radii's sum that no third atom bridges at over 80°. Formation energies have the Fermi level at the method's own valence edge, and exchange atoms with graphite and O₂ molecules. They leave out what the glass itself gained, where undoing the defect shows a gain.", "charges_tried": ["+2", "+1", "0", "−1", "−2"], "sites": 6, "levels": [{"charges": "+2/+1", "above_valence_edge_in_hse06_ev": {"mean": 3.58, "standard_deviation": 0.34, "sites": 6}, "below_conduction_edge_in_hse06_ev": {"mean": 0.74, "standard_deviation": 0.3, "sites": 6}, "above_valence_edge_by_site_in_hse06_ev": [3.5, 3.57, 3.97, 3.07, 3.93, 3.41], "above_valence_edge_where_all_carriers_are_on_or_beside_the_defect_in_hse06_ev": {"mean": 3.58, "standard_deviation": 0.38, "sites": 5}, "above_valence_edge_in_r2scan_ev": {"mean": 2.69, "standard_deviation": 0.34, "sites": 6}, "notes_on_hse06": ["At 1 of the 6 sites the spin changes on the atoms beside the C, and hardly on the C itself.", "At 1 of the 6 sites a carrier lies mainly on the film's atoms beyond the defect's first neighbours at charge +1, in a trap that the film has anyway or that the defect made."]}, {"charges": "+1/0", "above_valence_edge_in_hse06_ev": {"mean": 3.06, "standard_deviation": 0.42, "sites": 6}, "below_conduction_edge_in_hse06_ev": {"mean": 1.26, "standard_deviation": 0.46, "sites": 6}, "above_valence_edge_by_site_in_hse06_ev": [3.56, 3.26, 3.04, 3.04, 3.14, 2.29], "above_valence_edge_where_all_carriers_are_on_or_beside_the_defect_in_hse06_ev": {"mean": 3.02, "standard_deviation": 0.46, "sites": 5}, "above_valence_edge_in_r2scan_ev": {"mean": 2.33, "standard_deviation": 0.39, "sites": 6}, "notes_on_hse06": ["At 1 of the 6 sites a carrier lies mainly on the film's atoms beyond the defect's first neighbours at charge +1 and 0, in a trap that the film has anyway or that the defect made."]}, {"charges": "0/−1", "above_valence_edge_in_hse06_ev": {"mean": 3.98, "standard_deviation": 0.08, "sites": 6}, "below_conduction_edge_in_hse06_ev": {"mean": 0.34, "standard_deviation": 0.11, "sites": 6}, "above_valence_edge_by_site_in_hse06_ev": [3.9, 4.05, 3.95, 3.93, 3.94, 4.09], "above_valence_edge_where_all_carriers_are_on_or_beside_the_defect_in_hse06_ev": {"mean": 3.95, "sites": 1}, "above_valence_edge_in_r2scan_ev": {"mean": 3.15, "standard_deviation": 0.1, "sites": 5}, "notes_on_hse06": ["At 4 of the 6 sites a carrier lies mainly on the film's atoms beyond the defect's first neighbours at charge −1, in a trap that the film has anyway or that the defect made.", "At 1 of the 6 sites neither charge is the lowest anywhere in the gap.", "At 1 of the 6 sites a carrier lies mainly on the film's atoms beyond the defect's first neighbours at charge 0 and −1, in a trap that the film has anyway or that the defect made.", "At 1 of the 6 sites the spin changes on the atoms beside the C, and hardly on the C itself."]}, {"charges": "−1/−2", "above_valence_edge_in_hse06_ev": {"mean": 3.58, "standard_deviation": 0.34, "sites": 6}, "below_conduction_edge_in_hse06_ev": {"mean": 0.74, "standard_deviation": 0.35, "sites": 6}, "above_valence_edge_by_site_in_hse06_ev": [3.14, 4.16, 3.55, 3.41, 3.71, 3.48], "above_valence_edge_where_all_carriers_are_on_or_beside_the_defect_in_hse06_ev": {"mean": 3.55, "sites": 1}, "above_valence_edge_in_r2scan_ev": {"mean": 2.72, "standard_deviation": 0.25, "sites": 5}, "notes_on_hse06": ["At 5 of the 6 sites a carrier lies mainly on the film's atoms beyond the defect's first neighbours at charge −1, in a trap that the film has anyway or that the defect made.", "At 1 of the 6 sites the spin changes on the atoms beside the C, and hardly on the C itself."]}, {"charges": "+2/0", "above_valence_edge_in_hse06_ev": {"mean": 3.32, "standard_deviation": 0.29, "sites": 6}, "below_conduction_edge_in_hse06_ev": {"mean": 1.0, "standard_deviation": 0.3, "sites": 6}, "above_valence_edge_by_site_in_hse06_ev": [3.53, 3.42, 3.51, 3.06, 3.53, 2.85], "above_valence_edge_where_all_carriers_are_on_or_beside_the_defect_in_hse06_ev": {"mean": 3.3, "standard_deviation": 0.32, "sites": 5}, "above_valence_edge_in_r2scan_ev": {"mean": 2.51, "standard_deviation": 0.3, "sites": 6}, "notes_on_hse06": ["At 1 of the 6 sites a carrier lies mainly on the film's atoms beyond the defect's first neighbours at charge 0, in a trap that the film has anyway or that the defect made."]}, {"charges": "0/−2", "above_valence_edge_in_hse06_ev": {"mean": 3.78, "standard_deviation": 0.19, "sites": 6}, "below_conduction_edge_in_hse06_ev": {"mean": 0.54, "standard_deviation": 0.21, "sites": 6}, "above_valence_edge_by_site_in_hse06_ev": [3.52, 4.11, 3.75, 3.67, 3.82, 3.79], "above_valence_edge_where_all_carriers_are_on_or_beside_the_defect_in_hse06_ev": {"mean": 3.71, "standard_deviation": 0.12, "sites": 5}, "above_valence_edge_in_r2scan_ev": {"mean": 2.94, "standard_deviation": 0.12, "sites": 6}, "notes_on_hse06": ["At 1 of the 6 sites a carrier lies mainly on the film's atoms beyond the defect's first neighbours at charge 0, in a trap that the film has anyway or that the defect made."]}, {"charges": "+1/−2", "above_valence_edge_in_hse06_ev": {"mean": 3.54, "standard_deviation": 0.18, "sites": 6}, "below_conduction_edge_in_hse06_ev": {"mean": 0.78, "standard_deviation": 0.21, "sites": 6}, "above_valence_edge_by_site_in_hse06_ev": [3.54, 3.83, 3.51, 3.46, 3.59, 3.29], "above_valence_edge_where_all_carriers_are_on_or_beside_the_defect_in_hse06_ev": {"mean": 3.48, "standard_deviation": 0.12, "sites": 5}, "above_valence_edge_in_r2scan_ev": {"mean": 2.73, "standard_deviation": 0.14, "sites": 6}, "notes_on_hse06": ["At 1 of the 6 sites a carrier lies mainly on the film's atoms beyond the defect's first neighbours at charge +1, in a trap that the film has anyway or that the defect made."]}], "vertical_levels": [{"from_charge": "+1", "to_charge": "+2", "above_valence_edge_in_hse06_ev": {"mean": 1.87, "standard_deviation": 0.46, "sites": 5}, "below_conduction_edge_in_hse06_ev": {"mean": 2.45, "standard_deviation": 0.45, "sites": 5}, "above_valence_edge_by_site_in_hse06_ev": [2.25, null, 2.38, 1.76, 1.75, 1.23], "notes_on_hse06": ["At 1 of the 6 sites there is no value, as a carrier lay away from the defect, the orbital nearest the gap wasn't the defect's, the changed state wasn't found on it, or a calculation failed. The mean leaves such sites out."]}, {"from_charge": "+1", "to_charge": "0", "above_valence_edge_in_hse06_ev": {"mean": 3.88, "standard_deviation": 0.37, "sites": 4}, "below_conduction_edge_in_hse06_ev": {"mean": 0.47, "standard_deviation": 0.33, "sites": 4}, "above_valence_edge_by_site_in_hse06_ev": [null, null, 4.24, 3.87, 4.02, 3.37], "notes_on_hse06": ["At 2 of the 6 sites there is no value, as a carrier lay away from the defect, the orbital nearest the gap wasn't the defect's, the changed state wasn't found on it, or a calculation failed. The mean leaves such sites out."]}, {"from_charge": "0", "to_charge": "+1", "above_valence_edge_in_hse06_ev": {"mean": 1.93, "standard_deviation": 0.47, "sites": 5}, "below_conduction_edge_in_hse06_ev": {"mean": 2.39, "standard_deviation": 0.51, "sites": 5}, "above_valence_edge_by_site_in_hse06_ev": [2.46, null, 1.78, 2.11, 2.12, 1.21], "notes_on_hse06": ["At 1 of the 6 sites there is no value, as a carrier lay away from the defect, the orbital nearest the gap wasn't the defect's, the changed state wasn't found on it, or a calculation failed. The mean leaves such sites out."]}, {"from_charge": "−1", "to_charge": "0", "above_valence_edge_in_hse06_ev": {"mean": 2.66, "sites": 1}, "below_conduction_edge_in_hse06_ev": {"mean": 1.78, "sites": 1}, "above_valence_edge_by_site_in_hse06_ev": [null, null, 2.66, null, null, null], "notes_on_hse06": ["At 5 of the 6 sites there is no value, as a carrier lay away from the defect, the orbital nearest the gap wasn't the defect's, the changed state wasn't found on it, or a calculation failed. The mean leaves such sites out."]}, {"from_charge": "−2", "to_charge": "−1", "above_valence_edge_in_hse06_ev": {"mean": 1.6, "standard_deviation": 0.18, "sites": 6}, "below_conduction_edge_in_hse06_ev": {"mean": 2.71, "standard_deviation": 0.17, "sites": 6}, "above_valence_edge_by_site_in_hse06_ev": [1.31, 1.84, 1.71, 1.53, 1.65, 1.59]}], "u_by_charge_in_hse06_ev": {"+1": {"mean": -0.56, "standard_deviation": 0.54, "sites": 5}, "0": {"mean": 0.91, "sites": 1}, "−1": {"mean": -0.4, "sites": 1}}, "states_in_hse06": [{"charge": "+2", "sites_by_where_its_carriers_lie": {"on or beside the defect": 6}, "sites_where_it_is_the_lowest_of_the_charges_tried_somewhere_in_the_gap": 6, "sites_by_unpaired_electrons": {"0": 5, "2": 1}, "sites_by_element_with_most_spin": {"Nb": 1}, "sites_with_a_new_bond_between_anions": {"C–O": 6}, "spin_on_the_added_C_where_the_state_has_unpaired_electrons": {"mean": 0.48, "sites": 1}, "bonds_of_the_added_C": {"O": {"mean_number": 1.5, "mean_length_angstrom": 1.3}, "Nb": {"mean_number": 1.5, "mean_length_angstrom": 2.22}}, "formation_energy_in_r2scan_ev": {"mean": 1.26, "standard_deviation": 0.43, "sites": 6}}, {"charge": "+1", "sites_by_where_its_carriers_lie": {"on or beside the defect": 5, "some trapped elsewhere in the film": 1}, "sites_where_it_is_the_lowest_of_the_charges_tried_somewhere_in_the_gap": 1, "sites_by_unpaired_electrons": {"1": 6}, "sites_by_element_with_most_spin": {"Nb": 3, "C": 3}, "sites_with_a_new_bond_between_anions": {"C–O": 6}, "the_guests_spin_and_bonds_are_of": "the 5 of these sites with no carrier elsewhere", "spin_on_the_added_C_where_the_state_has_unpaired_electrons": {"mean": 0.37, "standard_deviation": 0.06, "sites": 5}, "bonds_of_the_added_C": {"Nb": {"mean_number": 1.8, "mean_length_angstrom": 2.11}, "O": {"mean_number": 1.0, "mean_length_angstrom": 1.25}}, "formation_energy_in_r2scan_ev": {"mean": 3.95, "standard_deviation": 0.31, "sites": 6}}, {"charge": "0", "sites_by_where_its_carriers_lie": {"on or beside the defect": 5, "some trapped elsewhere in the film": 1}, "sites_where_it_is_the_lowest_of_the_charges_tried_somewhere_in_the_gap": 5, "sites_by_unpaired_electrons": {"0": 6}, "sites_with_a_new_bond_between_anions": {"C–O": 6}, "the_guests_spin_and_bonds_are_of": "the 5 of these sites with no carrier elsewhere", "bonds_of_the_added_C": {"Nb": {"mean_number": 2.2, "mean_length_angstrom": 2.12}, "O": {"mean_number": 1.0, "mean_length_angstrom": 1.31}}, "formation_energy_in_r2scan_ev": {"mean": 6.28, "standard_deviation": 0.25, "sites": 6}}, {"charge": "−1", "sites_by_where_its_carriers_lie": {"some trapped elsewhere in the film": 5, "on or beside the defect": 1}, "sites_where_it_is_the_lowest_of_the_charges_tried_somewhere_in_the_gap": 1, "sites_by_unpaired_electrons": {"1": 6}, "sites_by_element_with_most_spin": {"Nb": 6}, "sites_with_a_new_bond_between_anions": {"C–O": 6}, "the_guests_spin_and_bonds_are_of": "the 1 of these sites with no carrier elsewhere", "spin_on_the_added_C_where_the_state_has_unpaired_electrons": {"mean": 0.02, "sites": 1}, "bonds_of_the_added_C": {"Nb": {"mean_number": 2.0, "mean_length_angstrom": 2.03}, "O": {"mean_number": 1.0, "mean_length_angstrom": 1.32}}, "formation_energy_in_r2scan_ev": {"mean": 9.5, "standard_deviation": 0.26, "sites": 5}}, {"charge": "−2", "sites_where_it_is_the_lowest_of_the_charges_tried_somewhere_in_the_gap": 6, "sites_by_unpaired_electrons": {"0": 6}, "bonds_of_the_added_C": {"Nb": {"mean_number": 2.8, "mean_length_angstrom": 2.05}}, "formation_energy_in_r2scan_ev": {"mean": 12.15, "standard_deviation": 0.41, "sites": 6}}], "film": {"cells": 6, "atoms_in_a_cell": {"Nb": 30, "O": 75}, "atoms_of_all_its_cells_by_number_of_bonds_in_r2scan": {"Nb": {"4": 2, "5": 55, "6": 112, "7": 11}, "O": {"1": 3, "2": 316, "3": 127, "4": 4}}, "density_in_r2scan_rvv10_g_per_cm3": 4.32, "static_dielectric_constant_in_r2scan": 28.46, "electronic_dielectric_constant_in_r2scan": 4.97, "gap_in_hse06_ev": 4.31, "gap_in_r2scan_ev": 3.21, "cells_found_to_trap_one_hole_stably_with_nothing_added_in_hse06": "6 of 6", "level_of_that_hole_above_valence_edge_in_hse06_ev": {"mean": 1.13, "standard_deviation": 0.15, "sites": 6}, "cells_found_to_trap_one_electron_stably_with_nothing_added_in_hse06": "6 of 6", "level_of_that_electron_above_valence_edge_in_hse06_ev": {"mean": 3.94, "standard_deviation": 0.12, "sites": 6}}, "notes_on_the_results": {"warnings": ["A later check found that this learned potential's quench tends to leave Nb₂O₅ too open. We haven't tested how that affects the defects."]}, "run_times": ["a batch of r²SCAN relaxations in our DFT code, 206 runs (105 atoms): 14 to 1,049 s each on 16 vCPUs (AMD EPYC, Intel Xeon).", "a batch of HSE06 relaxations in our DFT code, 65 runs (2 to 105 atoms): 22 to 624 s each on 16 vCPUs (AMD EPYC).", "a batch of HSE06 single points in our DFT code, 6 runs (105 atoms): 97 to 451 s each on 16 vCPUs (AMD EPYC)."]}